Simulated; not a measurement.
{"formula": "BaCuP", "space_group": "P-6m2", "property": "optical response and colour of a metal", "method": {"name": "r²SCAN", "program": "dft", "known_error": "In our tests on 21 metals, its reflectance near 633 nm missed the measured one by 4 percentage points in the median, but by 19 to 28 in copper, TiN and AuAl₂, and in an earlier test by 38 in VN."}, "notes": ["The spectrum is that of independent particles, without local fields or spin–orbit coupling. The free electrons' damping isn't calculated, but taken as 0.1 eV. The transitions between bands are smeared by 0.1 eV, and their lifetimes, which would smooth peaks and dips, are left out.", "A reflectance is a flat surface's at normal incidence, and the colour is that of its mirror reflection in daylight. They and ε are means over polarisations. The film is free-standing and has that mean ε, and the sunlight is AM1.5G. The sphere is far smaller than the wavelength, and a value for a range is a mean over photon energy. The dip is the lowest clear local minimum from 390 to 750 nm, and its place is only rough.", "r²SCAN puts the filled d bands of Cu too high, so any transitions from them begin too low, in a true metal by some tenths of an eV."], "caution": "Some of these results are doubtful; see the notes after them.", "values": {"unscreened_plasma_energy_of_free_electrons_eV": null, "polarisation_of_plasmon_and_onset": "none, as they are those of the mean ε", "lowest_plasmon_eV": null, "interband_onset_eV": null, "reflectance_percent": {"450 nm": 36, "550 nm": 42, "633 nm": 45, "650 nm": 44}, "permittivity_at_633_nm": {"ε1": 14, "ε2": 16}, "dip_in_reflectance": {"wavelength_nm": 410, "reflectance_percent": 32}, "interband_ε2": {"0.5 eV": 0.27, "0.75 eV": 0.01, "1 eV": 0.04, "1.25 eV": 0.44, "1.5 eV": 4.5, "2 eV": 17, "3 eV": 7.9, "5 eV": 6.5}, "colour_CIELAB": {"L*": 71, "a*": 2, "b*": 8, "C*": 8}, "sunlight_absorbed_by_an_opaque_piece_percent": 63, "daylight_through_a_10_nm_film_percent": 33, "width_of_hyperbolic_range_eV": 0.0, "absorption_of_a_small_sphere_in_water_um2_per_um3": {"400 to 700 nm": 13, "700 to 1350 nm": 0.89}, "mean_interband_ε2_from_800_to_2500_nm": 0.82}, "structure": {"cell": {"a": 4.18, "c": 23.068}, "sites": [["Ba", "1a", 0, 0, 0], ["Ba", "2g", 0, 0, 0.1999], ["Ba", "2g", 0, 0, 0.3998], ["Cu", "1d", "1/3", "2/3", 0.5], ["Cu", "2h", "1/3", "2/3", 0.2997], ["Cu", "2i", "2/3", "1/3", 0.1001], ["P", "1f", "2/3", "1/3", 0.5], ["P", "2h", "1/3", "2/3", 0.1], ["P", "2i", "2/3", "1/3", 0.2999]], "relaxed_in": "r²SCAN", "starting_structure": "a calculated one from the Open Quantum Materials Database"}, "ground_state": {"method": "r²SCAN", "program": "dft", "energy_above_hull_meV_per_atom": 0, "magnetic_order": "none"}, "notes_on_the_results": {"notes": ["In this method it is a semimetal, whose few free carriers depend on how the Fermi level is smeared. Their plasma energy comes out about 0.7 eV (0.9 across c and 0.3 along c), which is too rough to count as a value, and the plasmon gets none either.", "Up to 8 eV, the mean ε₂ of the transitions between bands has local peaks of 17 at 2.0 eV and 11 at 3.9 eV. It is already over 1 at 0.3 eV, the lowest energy that is looked at, so no onset is given. But it falls under 1 higher up. Counting only energies below 5 eV, it stays there longest from 0.33 eV, and that stretch ends at 1.31 eV.", "At 633 nm, by axis, ε is 14 + 20i across c and 13 + 7.3i along c. Depending on the polarisation, it reflects 49% across c and 36% along c, a contrast of 13 points.", "The absorption of a small sphere of it in water has no strong, clear peak between 0.5 and 5 eV, but rises to 52 μm² per μm³ by 5 eV. The sphere's plasmon needs ε₁ near −3.5 and a small ε₂.", "From 6.49 eV to 7.46 eV, ε₁ is negative for one polarisation and positive for another, and that is the widest of several such stretches. But to count as hyperbolic it has to be larger in size than ε₂ in both, and no such range is 0.05 eV wide. Within that stretch it comes nearest at 6.68 eV, where ε is −1.6 + 5.8i across c and 1.3 + 4.4i along c.", "The remaining notes are on the crystal's structure and ground state.", "The ground state's bands, in r²SCAN, touch or overlap only slightly, and that functional can close a real gap."]}, "run_times": {"this_property": ["r²SCAN single point with independent-particle optics (15 atoms, 242 k-points, 208 bands, k·p interpolation between the k-points): 8.2 min on 4 vCPUs (Intel Xeon)."]}}